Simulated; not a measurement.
{"formula": "Na3Li(SO4)2·6H2O", "space_group": "R3c", "property": "the elastic constants, and the bulk, shear and Young's moduli", "method": {"name": "small strains, starting from the crystal as relaxed in MS2", "program": "VASP 6.6.1", "run_in": "MS2", "as_run": ["VASP strained the relaxed crystal, in MS2."], "in_general": "The cell is strained slightly along each independent direction, its atoms are relaxed, and the elastic constants are read from the stresses, in the ground state's own method and magnetic order. The moduli are Hill's means for a dense polycrystal at 0 K. They say how a perfect crystal gives at first, and nothing of when it yields or breaks. Our DFT code, VASP or ABINIT gives the forces and stresses, and our own scripts fit the constants to them. Outside our DFT code they also relax the atoms, and they correct VASP's stress for its cutoff."}, "notes": ["VASP strained the relaxed crystal, in MS2."], "values": {"bulk_modulus_in_GPa": 33, "shear_modulus_in_GPa": 16, "Young's_modulus_in_GPa": 41}, "structure": {"cell": {"a": 8.409, "c": 30.158}, "sites": [["Na", "18b", 0.0279, 0.2654, 0], ["Li", "6a", 0, 0, 0.2598], ["H", "18b", -0.0008, 0.3252, 0.8742], ["H", "18b", 0.0404, 0.4371, 0.459], ["H", "18b", 0.1023, 0.3399, 0.4252], ["H", "18b", 0.1497, 0.4589, 0.2388], ["S", "6a", 0, 0, 0.149], ["S", "6a", 0, 0, 0.3982], ["O", "6a", 0, 0, 0.1973], ["O", "6a", 0, 0, 0.4473], ["O", "18b", 0.0622, 0.1886, 0.3814], ["O", "18b", 0.1214, 0.43, 0.2074], ["O", "18b", 0.1473, 0.4293, 0.4495], ["O", "18b", 0.1866, 0.4865, 0.2984]], "relaxed_in": "MS2", "starting_structure": "a calculated one from the Open Quantum Materials Database"}, "notes_on_the_results": {"notes": ["Elastic constants in GPa (atoms relaxed under strains of about 1%, x along a and y in the plane of a and b): C₁₁ = 58.2, C₁₂ = 23.0, C₁₃ = 20.8, C₃₃ = 55.1, C₄₄ = 13.1, C₁₄ = −1.3.", "A polycrystal, by Hill's mean: bulk modulus 33.4 GPa, shear modulus 15.6 GPa, Young's modulus 40.6 GPa, Poisson's ratio 0.30."]}, "run_times": {"this_calculation": ["The learned potential PET-OMat, finite-difference Hessian to precondition DFT's relaxation, 5 runs (64 atoms): 21 to 33 s each on 4 vCPUs, summing to 2.5 min.", "VASP, MS2 relaxation in a fixed cell for the elastic constants, 4 runs (64 atoms, 36 k-points): from 48 min (10 steps) to 1.7 h (13 steps) on 32 vCPUs, summing to 4.3 h.", "VASP, MS2 relaxation in a fixed cell for the elastic constants (64 atoms, 36 k-points, 3 steps): 16 min on 16 vCPUs (AMD EPYC).", "Together these used 141 vCPU-hours."]}}